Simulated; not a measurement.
{"formula": "Mn(BF4)2", "space_group": "Pnma", "property": "lattice thermal conductivity", "of": {"temperature_K": 300}, "method": {"name": "the phonons' Boltzmann equation by relaxation times, with three-phonon and isotope scattering but none by spins, and wave-like tunnelling between branches, on forces from r²SCAN+U", "program": "The DFT code and phono3py 4.13, with our own scripts for the force constants", "known_error": "In our tests near 300 K, some in PBEsol, crystals that were too anharmonic for this method or had imaginary modes came out at 0.3 to 4 times the measured value."}, "notes": ["The forces are those of the antiferromagnetic state that was calculated, at 0 K. Heat that the spins carry is left out, and so is their scattering of phonons. That scattering would lower the lattice's part, above all where the spins are disordered. In our test at 300 K, MnF₂, MnO and MnTe, and NiO and Fe₂O₃ with a U, came out at 0.7 to 1.4 times their measured conductivities, but Cr₂O₃ at 3.4 times.", "An element's sites are numbered in the order in which the structure lists them.", "Wavevectors q are in the reciprocal axes of the conventional cell.", "The remaining notes are on the crystal's structure and ground state.", "In our tests on five chlorides and bromides, the gap in r²SCAN with a U was up to 1.5 eV too narrow. We have tested no fluoride, whose gap may be several eV too narrow.", "r²SCAN+U can choose the wrong magnetic order, or give one to a crystal that really has none."], "caution": "Some of these results are doubtful; see the notes after them.", "structure": {"cell": {"a": 8.531, "b": 5.458, "c": 10.835}, "sites": [["Mn", "4c", 0.2464, 0.25, 0.1078], ["B", "4c", 0.1495, 0.25, 0.4097], ["B", "4c", 0.5002, 0.25, 0.6563], ["F", "4c", 0.0648, 0.25, 0.9634], ["F", "4c", 0.1118, 0.25, 0.7542], ["F", "4c", 0.2616, 0.25, 0.3154], ["F", "4c", 0.4977, 0.25, 0.1407], ["F", "8d", 0.0971, 0.5409, 0.1672], ["F", "8d", 0.1682, 0.0398, 0.4824]], "relaxed_in": "r²SCAN+U (U = 1.7 eV on Mn)", "starting_structure": "a measured one from the Crystallography Open Database"}, "values": {"conductivity_W_per_m_K": null}, "ground_state": {"method": "r²SCAN+U", "program": "dft", "energy_above_hull_meV_per_atom": 0, "magnetic_order": "antiferromagnetic", "kind_of_order_is_decided_in_this_method": false}, "notes_on_the_results": {"notes": ["The conductivity isn't settled, since the fitted force constants give imaginary phonons, among them one of 10i cm⁻¹ at q = (0, 0, 1/4) (in the Brillouin zone of Pnma), with 83% of its kinetic energy on F (48% on F6 and 14% on F5) and 12% on Mn, so the crystal may be unstable at 0 K in this method, though the error from the fit or the k-points can be as large in a soft mode.", "With the imaginary modes simply left out, phono3py gives 0.74 W/(m K) at 300 K, as a mean over directions, with principal values from 0.66 to 0.81. That is by relaxation times and tunnelling, and without four-phonon scattering. It may be far off, and counts as no value. In our test in DFT, five real crystals with modes of up to 110i cm⁻¹ came out at 0.3 to 1.9 times their measured conductivities.", "Its harmonic spectrum, by frozen waves, leaves it unsettled whether any mode is imaginary. The lowest came out at 13i cm⁻¹ at q = (0, 0, 1/3).", "The remaining notes are on the crystal's structure and ground state.", "The magnetic order is undecided, since the lowest states are too close to rank with confidence.", "The gap depends on the order: in r²SCAN+U and on the same k-points, another state, with a net moment of 2.5 μB per formula unit, has a gap that is 0.05 eV narrower."]}, "run_times": {"this_property": ["Drawing of randomly displaced supercells: 3 s on 4 vCPUs (Intel Xeon).", "r²SCAN+U single point, 40 runs (spin-polarised): from 14 s (132 atoms, 2 k-points) to 94 s (220 atoms, 4 k-points) on 16 vCPUs (AMD EPYC), summing to 29 min.", "PBEsol+U single point (44 atoms, 24 k-points, spin-polarised): 63 s on 4 vCPUs (AMD EPYC).", "PBEsol+U single point (44 atoms, 90 k-points, spin-polarised): 46 s on 16 vCPUs (AMD EPYC).", "PBEsol+U relaxation (44 atoms, 24 k-points, spin-polarised, 6 steps): 38 s on 16 vCPUs (AMD EPYC).", "PBEsol+U single point with band energies, 2 runs (44 atoms, 90 k-points, spin-polarised): 51 s (bands at 11 k-points) and 89 s (bands at 59 k-points) on 16 vCPUs (AMD EPYC).", "PBEsol+U DFPT permittivity and Born charges with their ground state (44 atoms, 24 k-points, spin-polarised): 6.9 min on 16 vCPUs (AMD EPYC).", "phono3py, harmonic phonons, after a fit of force constants to given forces (44 atoms, 105 q-points): 4.3 min on 16 vCPUs (AMD EPYC).", "phono3py, phonon Boltzmann transport by relaxation times with three-phonon scattering, after a fit of force constants to given forces (44 atoms, 105 q-points): 7.5 min on 16 vCPUs (AMD EPYC).", "Together these used 14 vCPU-hours."]}}